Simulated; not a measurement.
{"formula": "ZnNi2IrO6", "space_group": "R3", "property": "effective masses", "method": {"name": "r²SCAN+U without spin–orbit coupling or phonons, as the bare bands' conductivity masses, averaged over each edge's carriers at 300 K", "program": "The DFT code and BoltzTraP2 26.3.1", "known_error": "We have no test on magnets, whose masses depend strongly on the functional and the U."}, "notes": ["A carrier's mass is the harmonic mean over directions.", "The distance to the next band is the least at one k-point, among the states within 0.1 eV of the edge.", "A density-of-states mass is that of one band with both spins which would hold as many carriers.", "Spin–orbit coupling on its heavy atoms can change the masses markedly.", "The moments are held in their order, which a real crystal may have lost at 300 K. Another order, even of nearly the same energy, can halve or double a heavy mass.", "These masses can depend strongly on the U, and with the same U two codes differed by a quarter in one of our tests. Real carriers in such a crystal may hop as small polarons, which are left out.", "Coordinates of k are in the reciprocal axes of the conventional cell.", "The remaining notes are on the crystal's structure and ground state.", "The magnetic orders were compared without spin–orbit coupling, which is strong on Ir, and can change which is lowest.", "r²SCAN+U can choose the wrong magnetic order, or give one to a crystal that really has none."], "caution": "Some of these results are doubtful; see the notes after them.", "values": {"electron_mass_mₑ": 1.2, "electron_masses_by_direction_mₑ": {"in the ab plane": 0.87, "along c": 3.8}, "electron_density_of_states_mass_mₑ": 2.6, "effective_density_of_conduction_states_at_300_K_per_cm3": 1.1e+20, "conduction_bottom_at": "zone-boundary point k = (0.5, 0, 0.5)", "distance_to_the_next_conduction_band_of_its_spin_eV": 0.39, "distance_to_the_conduction_bottom_of_the_other_spin_eV": 2.64, "hole_mass_mₑ": 2.3, "hole_masses_by_direction_mₑ": {"in the ab plane": 3.2, "along c": 1.5}, "hole_density_of_states_mass_mₑ": 4.4, "effective_density_of_valence_states_at_300_K_per_cm3": 2.3e+20, "valence_top_at": "near k = (0, 0, 0.22)", "distance_to_the_next_valence_band_of_its_spin_eV": 0.0, "distance_to_the_valence_top_of_the_other_spin_eV": 0.17}, "structure": {"cell": {"a": 5.088, "c": 13.686}, "sites": [["Zn", "3a", 0, 0, 0], ["Ni", "3a", 0, 0, 0.211], ["Ni", "3a", 0, 0, 0.7186], ["Ir", "3a", 0, 0, 0.5181], ["O", "9b", 0.0068, 0.3568, 0.7834], ["O", "9b", 0.0413, 0.6736, 0.2787]], "relaxed_in": "r²SCAN+U (U = 2.4 eV on Ni)", "starting_structure": "a calculated one from the Alexandria database"}, "ground_state": {"method": "r²SCAN+U", "program": "dft", "energy_above_hull_meV_per_atom": 50, "magnetic_order": "ferrimagnetic"}, "notes_on_the_results": {"notes": ["The gap of these bands, 0.30 eV, is well under HSE06's, 0.82, but HSE06 can overstate the gaps of such compounds, so either may be the nearer.", "The real crystal may be a metal, without these band edges.", "The remaining notes are on the crystal's structure and ground state.", "The crystal has moments on Ir, which has no U, and in our tests on such compounds so narrow a gap in r²SCAN+U was typically a seventh of HSE06's."]}, "run_times": {"this_property": ["r²SCAN+U single point with band energies, 6 runs (10 atoms, 8×8×8 k-mesh, spin-polarised): from 12 s (bands at 1 k-point) to 44 s (bands at 299 k-points) on 16 vCPUs, summing to 2.5 min.", "BoltzTraP2, band interpolation and Boltzmann transport (10 atoms, 6 bands, 608 irreducible k-points): 14 s on 4 vCPUs (AMD EPYC).", "Together these used 42 vCPU-minutes."]}}